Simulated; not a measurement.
{"step": "SiCl* → Cl* + Si*", "covered_by": "SiCl*, 4 in the cell, or 3.8 a nm²", "face": "δ-Ni₂Si(100)", "about": "Part of a network of reactions for the thermal atomic layer deposition of Ni2Si on itself. The slab was cut from the crystal at rev-vdW-DF2's lattice (a = 5.016, b = 3.715, c = 7.040 Å), and is 6.9 Å thick, with its lowest 44% of atoms held and Ni outermost. In rev-vdW-DF2 it had the lowest surface energy, by only 1 to 3%, of 57 endings of 9 low-index faces that aren't polar, each in its smallest cell, at chemical potentials midway between those of the film's equilibria with its two neighbouring solids. In rev-vdW-DF2's tests of this slab with Cl, CO and an adatom, a finer k-mesh than the energies' moved an energy of adsorption by up to 0.007 eV (0.5%), a wider cell (where the site was the same) by 0.009 eV (0.7%), and more held layers by 0.07 eV (5.0%), where the percentages are of those energies' mean size. The film is taken to be this form of the crystal, though it may grow in another, or be amorphous.", "method": "Plane-wave PAW DFT in our DFT code. rev-vdW-DF2 made the structures and vibrations, from starts that learned potentials proposed, and r²SCAN+rVV10, optB88-vdW and RPBE are single points on those structures. optB88-vdW is close kin to rev-vdW-DF2, so their agreement shows little. RPBE has no dispersion, so it binds large fragments too weakly, to the slab and to each other. A star marks what is adsorbed. Energies are electronic, with no zero-point energy unless they say so. PET-MAD ran with D3 dispersion. The slab is Ni48Si24, with its lowest 32 atoms held, in a cell of 1.05 nm² by 22.5 Å, with a dipole correction. Its k-mesh is 2×2 shifted for structures and 3×3 for energies, which are extrapolated from a Gaussian smearing of 0.2 eV. Each energy had a search for lower electronic states. rev-vdW-DF2's also tested for a magnet, and the other methods have spin only where it found one. In a bond or a structure the slab's atoms are marked (s) and the layer's (l), and z is from the slab's highest atom under the layer alone. Atoms count as bonded within 1.22 times the sum of their covalent radii plus 0.1 Å, and hollows of different stacking aren't told apart. Wavenumbers are with the slab held still, so by the reduced mass the stretch of a bond to one of its atoms is too low, by up to about half where that atom is much the lighter. The layer is held still too, so the stretch of a heavy atom's bond to one of its light atoms can be several times too low. The layer's copies are spectators, and whatever the equation names is added to them. Every structure has that same count, which stay whole on the slab but are arranged anew, and its energy is taken against the layer alone, as its own search arranged it, which needn't be the lowest way. What is added can squeeze the spectators into the rest of a small cell, which can cost more than on a wide face at this coverage. Only a metal atom that is added, bare or in a complex, may bond to spectators, and not if one of its ligands is their like. Any other bond to one counts as another species, and so as another step. Whether such a layer would form, or last at a process's temperature, isn't tested here. Each reactant and product is at its lowest found, in a cell of its own with the whole layer.", "the_layer_alone_in_rev-vdW-DF2": {"copies_by_their_bonds": {"Si to 2 Ni": 2, "Si to 3 Ni": 1, "Si to 3 Ni and 1 Si": 1}, "contacts_of_bonding_length_between_copies": {"Si–Si": 3}}, "search": "The learned potential PET-MAD began 18 scans and 40 guesses with the bonds half made, tried tops in 64 further arrangements of the spectators, and refined the lowest. DFT tried 3 of its lowest paths, and a lower one may exist. Moves between sites, of the spectators too, are taken to be faster than the step.", "known_errors": ["Against 15 barriers of small molecules on Ru, Rh, Ir and NiAl, derived from measurements (three are those of functionals that match molecular beams, one of them RPBE), the mean absolute error was 0.41 eV (46% of the mean size) in rev-vdW-DF2, 0.50 (55%) in r²SCAN+rVV10, 0.35 (39%) in optB88-vdW and 0.16 (18%) in RPBE. On average rev-vdW-DF2 put the 7 from the gas 0.56 eV (77%) too low, the 5 splittings on the surface 0.29 eV (31%) too low and the 3 recombinations 0.28 eV (22%) too high. In rev-vdW-DF2, 29 differences between them of over 0.2 eV (0.87 on average) were 58% off, and 86% had the right sign. So rev-vdW-DF2 missed our pass mark (0.2 eV and 25%, with differences under 50% off and 85% right in sign). RPBE met it. Trends between faces are barely tested. No measured case had a halogen, a precursor or a large ligand, or was on Mo or a silicide.", "That check is of clean faces. Among spectators only two values were checked, water's binding among O on Ru and CO's barrier to burning among O on Rh (with 0.44 of a layer, against the measured 0.5), and the mean absolute error was 0.18 eV (20% of the mean size) in rev-vdW-DF2, 0.33 (37%) in r²SCAN+rVV10, 0.18 (21%) in optB88-vdW and 0.27 (30%) in RPBE. These are too few for a pass.", "A lower arrangement may exist. A fragment that is no step's reactant has seldom had such a start.", "Of 161 random states and tops on covered faces, a search twice as long from another seed found one lower by over 0.1 eV for 29 (18%), by 1.12 eV at most, and only a higher one for 25. It found one for 1 of the 2 that had none.", "In 14 random cases with no spin in the narrower cells, VASP's r²SCAN+rVV10 gave the saddles' heights over their two ends within 0.008 eV of this program's on average (1.0% of their mean size), and 0.04 eV at worst."], "outcome": "The top is a saddle that was converged on DFT's forces, with a negative curvature along its mode. DFT relaxations from its two sides gave the structures before and after it. Those could stop at 0.05 eV/Å, so either may be a shelf and no true minimum.", "top_above_the_reactants_eV": {"covered": {"rev-vdW-DF2": 0.64, "r²SCAN+rVV10": 0.77, "optB88-vdW": 0.64, "RPBE": 0.73, "range": "0.13 eV, 19% of their mean size (0.13 eV without RPBE)"}, "clean": {"rev-vdW-DF2": 0.32, "r²SCAN+rVV10": 0.32, "optB88-vdW": 0.35, "RPBE": 0.52}}, "top_above_the_products_eV": {"covered": {"rev-vdW-DF2": 0.51, "r²SCAN+rVV10": 0.55, "optB88-vdW": 0.48, "RPBE": 0.66, "range": "0.18 eV, 33% of their mean size (0.07 eV without RPBE)"}, "clean": {"rev-vdW-DF2": 0.54, "r²SCAN+rVV10": 0.58, "optB88-vdW": 0.53, "RPBE": 0.49}}, "reaction_energy_eV": {"covered": {"rev-vdW-DF2": 0.13, "r²SCAN+rVV10": 0.22, "optB88-vdW": 0.17, "RPBE": 0.07, "range": "0.15 eV, 102% of their mean size (0.09 eV without RPBE)", "signs": "agree"}, "clean": {"rev-vdW-DF2": -0.21, "r²SCAN+rVV10": -0.26, "optB88-vdW": -0.17, "RPBE": 0.03}}, "rise_of_the_top_from_the_clean_face_eV": {"rev-vdW-DF2": 0.1, "r²SCAN+rVV10": 0.05, "optB88-vdW": 0.11, "RPBE": 0.44, "range": "0.39 eV, 223% of their mean size (0.06 eV without RPBE)", "signs": "agree"}, "rates": {"about": "By transition-state theory, at kT/h over the highest in free energy of the top and the two sides, with no tunnelling, diffusion or count of equivalent paths. Where two fragments meet, a constant is per site, and is to be multiplied by both coverages. The adsorbate's atoms vibrate harmonically on a rigid slab, with imaginary modes and those under 50 cm⁻¹ raised to that, which understates the entropy of what is loosely bound. They leave out the layer's own vibrations and the entropy of its arrangements.", "°C": [200, 300, 400], "forward": {"rev-vdW-DF2_zero_point_change_to_the_top_eV": -0.02, "rev-vdW-DF2_prefactor_over_the_top_at_300_°C_per_s": "2.9e+12", "log10_rate_constant_per_s": {"rev-vdW-DF2": [5.9, 7.0, 7.9], "r²SCAN+rVV10": [4.5, 5.9, 6.9], "optB88-vdW": [5.8, 7.0, 7.8], "RPBE": [4.8, 6.2, 7.2], "range": [1.4, 1.1, 1.0], "range_without_RPBE": [1.4, 1.1, 1.0]}}, "backward": {"rev-vdW-DF2_zero_point_change_to_the_top_eV": -0.01, "rev-vdW-DF2_prefactor_over_the_top_at_300_°C_per_s": "4.9e+12", "log10_rate_constant_per_s": {"rev-vdW-DF2": [7.4, 8.3, 9.0], "r²SCAN+rVV10": [7.0, 8.0, 8.7], "optB88-vdW": [7.7, 8.6, 9.2], "RPBE": [5.8, 7.0, 7.8], "range": [1.9, 1.6, 1.4], "range_without_RPBE": [0.7, 0.6, 0.5]}}}, "in_rev-vdW-DF2": {"apart": {"SiCl*": "Si to 3 Ni and 1 Si", "Cl*": "Cl to 2 Ni", "Si*": "Si to 4 Ni and 1 Si"}, "along_the_path": {"before": {"eV_against_the_top_on_the_structures_mesh": -0.53, "parting_Si1–Cl2_Å": 2.07, "bonded": "Si to 4 Ni and 1 Si"}, "top": {"eV_against_the_top_on_the_structures_mesh": 0.0, "parting_Si1–Cl2_Å": 2.46, "bonded": "Si to 3 Ni and 1 Si; Cl to 1 Ni"}, "after": {"eV_against_the_top_on_the_structures_mesh": -0.15, "parting_Si1–Cl2_Å": 3.16, "bonded": "Si to 3 Ni and 1 Si; Cl to 2 Ni"}}, "at_the_top": {"bonds_to_the_slab_Å": {"Si1–Ni(s)": [2.2, 2.21, 2.75], "Si1–Si(s)": [2.67], "Cl2–Ni(s)": [2.29]}, "own_bonds_Å": {"Si1–Cl2": 2.46}, "bader_charge_e": 0.15, "bader_charges_e": {"Si1": 0.65, "Cl2": -0.51}, "work_function_eV": {"the_layer_alone": 5.46, "with_it": 5.41}, "wavenumbers_cm-1": "53i 79 123 207 212 316", "to_the_nearest_spectators_Å": ["Cl2–Cl(l) 3.64", "Si1–Si(l) 3.76", "Cl2–Cl(l) 4.22"], "structure_Å": "Si1 0.00 0.00 1.10; Cl2 2.33 0.45 1.76; Ni(s) -0.69 -0.73 -1.46; Si(s) 0.89 0.96 -1.23; Ni(s) -1.38 1.28 -0.04; Ni(s) 1.29 -1.37 -0.07; Ni(s) 3.01 0.56 -0.42; Cl(l) 3.50 3.78 2.65; Si(l) -3.14 2.07 1.00; Cl(l) 5.18 -2.29 3.23"}}, "notes": ["On the clean face, the saddle's mode hardly changes the reacting Si–Cl distance, so it's mainly another motion, such as a turn, a slide or an approach to the slab."], "notes_on_the_results": {"doubts": ["Si* on the clean face moves an atom of the slab by 0.76 Å, so it doesn't simply lie on the face as that was cut."]}, "run_times": ["a search for a fragment's layers with the learned potential PET-MAD (100 atoms): 3,895 s on 16 vCPUs (AMD EPYC).", "anneals by molecular dynamics, and relaxations with a learned potential, and not DFT (80 atoms): 103 s on one shared H100.", "relaxations with a learned potential, and not DFT (80 atoms): 2 s on one shared H100.", "rev-vdW-DF2 relaxation of a slab in our DFT code, 5 runs (80 atoms): 75 to 97 s each on 16 vCPUs (AMD EPYC).", "rev-vdW-DF2 single point on a slab in our DFT code, with a search for lower electronic states, 4 runs (80 to 82 atoms): 34 to 462 s each on 16 vCPUs (AMD EPYC, Intel Xeon).", "a search for a fragment's poses with the learned potential PET-MAD (74 atoms): 300 s on 16 vCPUs (AMD EPYC).", "a search for a step's saddles with the learned potential PET-MAD, 2 runs (74 to 82 atoms): 723 to 854 s each on 16 vCPUs (AMD EPYC).", "a search for a fragment's poses among spectators with the learned potential PET-MAD (82 atoms): 452 s on 16 vCPUs (Intel Xeon).", "rev-vdW-DF2 search for a saddle and its ends in our DFT code, with the learned potential PET-MAD choosing the steps (82 atoms): 1,121 s on 16 vCPUs (Intel Xeon).", "r²SCAN+rVV10 single point on a slab in our DFT code, with a search for lower electronic states, 2 runs (80 to 82 atoms): 111 to 313 s each on 16 vCPUs (AMD EPYC, Intel Xeon).", "optB88-vdW single point on a slab in our DFT code, with a search for lower electronic states, 2 runs (80 to 82 atoms): 44 to 58 s each on 16 vCPUs (AMD EPYC, Intel Xeon).", "RPBE single point on a slab in our DFT code, with a search for lower electronic states, 2 runs (80 to 82 atoms): 43 to 104 s each on 16 vCPUs (Intel Xeon).", "rev-vdW-DF2 force constants of an adsorbate by finite differences in our DFT code (82 atoms): 288 s on 16 vCPUs (Intel Xeon)."]}